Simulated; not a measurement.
{"formula": "Fr2CdTe2", "space_group": "Ibam", "property": "orbital make-up of the electronic states", "method": {"name": "r²SCAN+rVV10, with Löwdin's projections of the states", "program": "our DFT code", "known_error": "In our tests on 61 crystals, our DFT code and VASP agreed within 0.05 eV on a centre and 1 point on a share nine times in ten, but another choice of orbitals often changes a share by 10 to 60% of itself, and typically moves a centre by 0.1 eV, or by 0.3 for an early metal's d and 0.7 for a metal's p."}, "notes": ["Our DFT code projects the states on free atoms' orbitals, made orthogonal by Löwdin's method, and our own script averages over energy, so counts and shares are approximate.", "A shell's centre is the mean energy of the middle 80% of its filled states, over all its element's atoms, and its marks are the means around their 10% and 90% points. Its count includes its share of the bonds, so a formally empty shell has one too.", "In our tests against measurement (in arXiv:1505.05245 and arXiv:2007.11150), r²SCAN put the d states of Zn and Cd 1.6 to 3.2 eV too high.", "Energies are from the valence-band top, and states are counted down to −17 eV. A shell may have gaps between its marks, so its centre is a mean and needn't be a level. Weight in a distant band can pull a mark far out, and the centre too.", "The shares of the highest filled and the lowest empty state are means over any states that are degenerate with them. Those within 0.3 eV can differ, since a flatter band nearby can outweigh that state.", "These states are calculated without spin–orbit coupling, which would split Te 5p.", "The remaining notes are on the crystal's structure and ground state.", "Nearly all the compounds of Fr from which the hull is built are copies of like elements' compounds, so a missing competing phase is likelier than usual.", "The gap in r²SCAN+rVV10 is typically 20 to 30% too narrow, by our tests.", "With spin–orbit coupling a gap in r²SCAN+rVV10 is usually too narrow, so it needn't be nearer the real one than the gap without."], "caution": "Some of these results are doubtful; see the notes after them.", "structure": {"cell": {"a": 8.019, "b": 15.59, "c": 7.448}, "sites": [["Fr", "8j", 0.1748, 0.3551, 0], ["Cd", "4a", 0, 0, 0.25], ["Te", "8j", 0.1873, 0.1021, 0]], "relaxed_in": "r²SCAN+rVV10", "starting_structure": "a guess, made by putting other elements into another crystal's structure, with its cell estimated from like compounds, by learned potentials and a fit to DFT's volumes"}, "values": {"filled_shells": {"Cd 4d": {"electrons_per_atom": 10.0, "centre_eV": -7.97, "lower_mark_eV": -8.3, "upper_mark_eV": -7.6}, "Te 5s": {"electrons_per_atom": 1.9, "centre_eV": -9.79, "lower_mark_eV": -10.2, "upper_mark_eV": -7.1}, "Te 5p": {"electrons_per_atom": 5.2, "centre_eV": -0.96, "lower_mark_eV": -3.0, "upper_mark_eV": -0.2}}, "shares_within_0.3_eV_of_the_valence_band_top_percent": {"Te 5p": 94, "Cd 4d": 1, "the rest": 5}, "shares_within_0.3_eV_of_the_conduction_band_bottom_percent": {"Te 5s": 21, "Te 5p": 10, "the rest": 69}, "shares_of_the_highest_filled_state_percent": {"Te 5p": 95, "Cd 4d": 2, "the rest": 3}, "shares_of_the_lowest_empty_state_percent": {"Te 5s": 23, "Te 5p": 5, "the rest": 73}}, "ground_state": {"method": "r²SCAN+rVV10", "program": "our DFT code", "energy_above_hull_meV_per_atom": 0, "magnetic_order": "none"}, "notes_on_the_results": {"notes": ["The rest of the states lies in shells that aren't named, such as most elements' outer s, or in no orbital, as between the atoms. At the conduction-band bottom it is so large that the named shells are a poor description. Most metals' empty p shells aren't projected on, so their neighbours' counts and shares take in part of that weight."]}, "run_times": {"this_property": ["Our DFT code, r²SCAN+rVV10 single point with density of states (10 atoms, 4×4×4 k-mesh, 9×9×9 k-mesh for the density of states): 67 s on 16 vCPUs (Intel Xeon)."]}}